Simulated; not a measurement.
{"formula": "Rb2AgMg2F7", "space_group": "I4/mmm", "property": "refractive index and optical absorption", "method": {"name": "r²SCAN by independent particles, moved to HSE06's gap, without excitons, local fields, phonons or spin–orbit coupling", "program": "dft", "known_error": "In our tests on 54 crystals with direct gaps over 1.2 eV, it missed the refractive index measured below the gap by 3% on average, while Abbe numbers were about a quarter too high, and absorption near the edge was often only half the measured."}, "notes": ["The onsets rest on HSE06's gap, which is too narrow in such halides, and leave out excitons, which lower a real edge and so take back part of that error. In our tests on five, that gap lay from 1.5 eV under the measured edge of absorption to 0.3 above it.", "The remaining notes are on the crystal's structure and ground state.", "r²SCAN puts Cu's and Ag's filled d levels too high, so such a compound's gap is typically 1 to 2 eV too narrow, and can close."], "caution": "Some of these results are doubtful; see the notes after them.", "values": {"refractive_index_at_long_wavelengths": 1.48, "electronic_permittivity": 2.19, "refractive_index_at_589_nm": 1.49, "birefringence_at_long_wavelengths": 0.002, "birefringence_at_589_nm": 0.002, "abbe_number": 89, "onset_of_direct_absorption_at_1_per_μm_eV": 6.21, "onset_above_band_gap_eV": 0.78, "onset_of_direct_absorption_at_10_per_μm_eV": 7.66, "direct_absorption_at_589_nm_per_μm": 0, "efficiency_of_an_ideal_solar_cell_0.5_μm_thick_by_direct_absorption_percent": 0.0}, "structure": {"cell": {"a": 3.991, "c": 21.611}, "sites": [["Rb", "4e", 0, 0, 0.1848], ["Ag", "2a", 0, 0, 0], ["Mg", "4e", 0, 0, 0.4102], ["F", "2b", 0, 0, 0.5], ["F", "4e", 0, 0, 0.3176], ["F", "8g", 0, 0.5, 0.0887]], "relaxed_in": "r²SCAN", "starting_structure": "a calculated one from the Alexandria database"}, "ground_state": {"method": "r²SCAN", "program": "dft", "energy_above_hull_meV_per_atom": 33, "magnetic_order": "none"}, "notes_on_the_results": {"notes": ["Every transition is moved up by 1.57 eV, which makes the least direct gap 5.62 eV, as in HSE06. The band gap in HSE06 is 5.42 eV, and without phonons nothing is absorbed between the two.", "The transition across r²SCAN's least direct gap, at Γ, is forbidden or nearly so: its Kane energy 2|p|²/m is under 0.01 eV. The first transition at that point whose mean Kane energy is 1 eV or more lies 1.61 eV higher.", "Direct absorption that is under 1 per μm, but can still matter in a thick piece, begins at the least direct gap of 5.62 eV.", "Some polarisation reaches 1 per μm at 6.15 eV, and at 7.22 eV all of them do, a spread of 1.07 eV. By axis, it is first reached at 6.15 eV across c and 7.22 eV along c. In between, the strongest absorption falls back to 1.7 per μm, at 7.18 eV.", "Up to 13 eV, the mean ε₂, smoothed by 0.1 eV, has peaks of 0.54 at 7.8 eV and 1.6 at 11.1 eV.", "Spin–orbit coupling, which is left out, narrows the least direct gap by 0.18 eV, and may move the onsets by as much."]}, "run_times": {"this_property": ["HSE06 single point with band energies (12 atoms, 49 k-points, bands at 4 k-points): 20 s on 16 vCPUs (Intel Xeon).", "r²SCAN single point with independent-particle optics (12 atoms, 100 k-points, 50-point k-mesh for the optics, 91 bands, k·p interpolation between the k-points): 36 s on 4 vCPUs (Intel Xeon).", "r²SCAN single point with independent-particle optics (12 atoms, 100 k-points, 1 k-point for the optics, 22 empty bands): 12 s on 4 vCPUs (Intel Xeon).", "Together these used 8.5 vCPU-minutes."]}}